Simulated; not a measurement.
{"formula": "Rb3W2Cl9", "space_group": "P6_3/mmc", "property": "altermagnetism and spin splitting", "method": {"name": "r²SCAN+U+rVV10 (U = 3 eV on W)", "program": "dft", "known_error": "Its classing of a given order agreed with a second analysis for all 137 antiferromagnets in our tests, so it is as sure as the calculated order and structure."}, "notes": ["The values leave out spin–orbit coupling.", "The remaining notes are on the crystal's structure and ground state.", "The magnetic orders were compared without spin–orbit coupling, which is strong on W, and can change which is lowest.", "r²SCAN+U+rVV10 can choose the wrong magnetic order, or give one to a crystal that really has none."], "caution": "The crystal's structure or ground state is in some doubt; see the notes after the results.", "values": {"is_altermagnet": false, "largest_spin_moment_within_a_sphere_μB": 1.76, "best_other_order_less_best_altermagnet_meV_per_magnetic_atom": -3.4}, "structure": {"cell": {"a": 7.056, "c": 17.546}, "sites": [["Rb", "2b", 0, 0, 0.25], ["Rb", "4f", "1/3", "2/3", 0.0697], ["W", "4f", "1/3", "2/3", 0.6651], ["Cl", "6h", 0.4993, 0.9986, 0.25], ["Cl", "12k", 0.1698, 0.3396, 0.5888]], "relaxed_in": "r²SCAN+U+rVV10 (U = 3 eV on W)", "starting_structure": "a calculated one from the Materials Cloud three-dimensional crystals database, as copied in the data set Massive Atomic Diversity"}, "ground_state": {"method": "r²SCAN+U+rVV10", "program": "dft", "energy_above_hull_meV_per_atom": 0, "magnetic_order": "antiferromagnetic"}, "notes_on_the_results": {"notes": ["In the calculated order, spins are opposed in all of the W–W pairs at 2.98 Å. The real crystal's pattern can be another.", "It isn't an altermagnet, since a translation takes one spin's atoms to the other's, which makes the two spins' bands the same at every k-point. Of the orders that were searched, the best altermagnet lies 3.4 meV per W higher. That compares the best order of each sort on the structure and k-points of the search's rougher runs, and so leaves out what each gains by relaxing.", "The remaining notes are on the crystal's structure and ground state.", "The crystal's relaxation began in space group P6_3/m with 28 atoms in the primitive cell, and ended within 0.03 Å of the higher symmetry of space group P6_3/mmc.", "The lowest calculated mixture of competing phases rests on the fitted energy of W, with which that metal's compounds are usually off by 0.1 eV for each of its atoms, and seldom by over 0.3. Alloys and other metal-rich compounds of W are left out in r²SCAN+U+rVV10, and one of them might lower the mixture.", "A U works against bonds between atoms of Mo or W, and favours moments in their place. In this crystal, atoms of Mo or W have moments, and their polyhedra share edges or faces. Not all such neighbours really bond. But if these do, their moments, their couplings and the gap may be false, and a form with shorter bonds may be more stable.", "The ground state's band edges weren't searched for again with spin–orbit coupling, so its gap with that may be too wide.", "The gap in r²SCAN+U+rVV10 may be too narrow, but a U on Mo or W can also open a gap in a crystal that is really a metal."]}}